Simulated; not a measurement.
{"material": "amorphous SiO₂/largely crystalline HfO₂ with an oxide layer of 50% Ga and 50% Li", "family": "dipole layers between amorphous silica and largely crystalline hafnia", "design": {"dopant": "Li", "codopant": "Ga", "share": 50}, "added_cations_1e14_per_cm2": {"Ga": 3.63, "Li": 3.63}, "method": "Learned potentials made this structure. NEP89 quenched the two films, and PET-MAD relaxed them, and then, with every mass set to 25 u, melted the middle of the stack at 5000 K, held it at 3200 K for 4.5 ps, cooled it to 1400 K in 9 ps and then to 100 K, and relaxed it. r²SCAN at 500 eV (PAW, Γ point, dipole correction) then relaxed it for up to 12 steps, towards 0.12 eV/Å. Atoms tagged 0 stayed where the potentials put them, and those tagged 2 moved as one body. The undoped stacks' and crystalline oxides' values were calculated beforehand in the DFT code, with the same PAW files. A threshold shift is the vacuum step of a blank, which is the same stack with a layer of HfO₂, less this stack's.", "check_against_measurements": "This method missed its check: for six elements, differences between mean shifts were 0.32 V off, where 0.25 was allowed and predicting no change gives 0.44. That supports a large change's direction, and not its size. The other quantities are unchecked. No measured shift was compared for Ga. No measured shift was compared for Li.", "limits": "There is no silicon channel, gate metal or fixed charge, and the layer was put at the interface by hand. The potentials have no explicit long-range electrostatics. PET-MAD's energies favour large dipoles more than r²SCAN's do, so it probably exaggerates differences between layers. The slab's free faces can set its gap. The melt's height is fixed by an assumed volume for each oxide, which the added thickness mostly repeats.", "note": "This is one small glass. Its step scatters from glass to glass by 0.6 to 1.2 V, depending on the layer, so only the mean of many is a prediction. A state's shares are as the DFT code divides it among the atoms, and another division would give other shares.", "zero_of_the_shifts": "The blank only adds HfO₂ to HfO₂, which should shift nothing, yet its vacuum step lies 0.26 ± 0.05 V from that of the stack with no layer, for an unknown cause. So the zero of these shifts is unsure by about that much, and those from the blank were mostly more negative than the measured ones.", "threshold_shift_of_all_cells_V": {"mean": -0.603, "standard_error": 0.082, "cells": 127, "mean_from_the_stack_with_no_layer": -0.336}, "r2SCAN": {"vacuum_step_hafnia_less_silica_eV": -2.371, "slab_gap_eV": 2.802, "highest_filled_state_shares": {"O": 0.93, "Si": 0.06, "Hf": 0.0, "Li": 0.01, "Ga": 0.0}, "lowest_empty_state_shares": {"O": 0.4, "Si": 0.0, "Hf": 0.6, "Li": 0.0, "Ga": 0.0}, "threshold_shift_V": 1.824, "largest_force_left_eV_per_angstrom": 0.061, "dopants": {"Ga": {"effective_coordination_number": 4.13, "oxygen_bond_angstrom": 1.874, "share_of_its_oxygens_on_Si": 0.46, "share_of_its_oxygens_on_Hf": 0.54}, "Li": {"effective_coordination_number": 2.9, "oxygen_bond_angstrom": 1.945, "share_of_its_oxygens_on_Si": 0.45, "share_of_its_oxygens_on_Hf": 0.64}}, "Si_O_Si_bridges": 43, "oxygens_on_one_Si": 10, "O_O_bonds": 0}, "structure_from_the_learned_potentials": {"cell_angstrom": [10.5, 10.5, 28.0], "elements": "O O Si Si O O O O O Si O O O Si Si Si O O Si O Si O O Si O Si O Si O O O O O O O Si Si O Si O Si Si Si O O O Si Si O Si O O O O Si O O Si O O O O O O Si O O O O O Si O Hf O O O O Hf Hf Hf O O O O O Hf O Hf O Hf O O O O Hf Hf O O Hf O O O Hf Hf Hf O O O O Hf O O Hf O O Hf Hf O O O O O O O O Hf O Hf O O O O Hf O O O Hf Hf O Hf O O Hf O O Li Ga Li Ga O O Ga O Li Li O O Ga O O", "tags": "0101110001010011111010110011101101100000001000010100000110111011010100112212122211112121211122221212111212221122211211221221111211121221222112121111111111111111", "positions_angstrom": [[4.548, 9.423, 6.313], [9.98, 3.551, 9.283], [1.286, 8.733, 8.922], [0.812, 2.739, 9.661], [7.003, 2.071, 13.228], [3.436, 1.322, 10.686], [8.358, 1.677, 8.484], [8.595, 7.397, 7.777], [8.01, 4.345, 7.589], [4.724, 5.386, 10.049], [7.079, 8.586, 5.824], [0.834, 1.708, 10.933], [4.397, 6.359, 8.7], [4.321, 5.8, 7.204], [5.737, 8.573, 13.26], [2.752, 9.416, 13.48], [8.807, 8.616, 10.227], [3.928, 3.594, 18.698], [7.606, 4.975, 10.855], [0.946, 1.65, 8.466], [9.28, 7.299, 9.299], [2.76, 8.645, 8.235], [5.893, 1.325, 9.716], [7.102, 3.702, 13.65], [8.089, 6.135, 5.598], [7.242, 4.876, 6.244], [6.782, 8.318, 12.053], [4.48, 2.149, 9.74], [8.293, 10.392, 12.349], [6.336, 0.711, 5.342], [3.517, 5.707, 11.093], [0.895, 5.954, 11.426], [6.229, 2.314, 7.381], [7.689, 3.506, 10.332], [2.167, 3.945, 12.57], [0.662, 1.818, 6.855], [0.393, 9.435, 6.248], [3.767, 2.085, 8.316], [6.037, 2.273, 5.783], [2.039, 2.406, 6.279], [8.977, 3.139, 8.053], [6.831, 1.205, 8.382], [2.015, 0.56, 11.035], [0.237, 0.528, 5.949], [6.647, 10.227, 7.761], [4.456, 2.57, 5.643], [3.451, 2.866, 6.898], [8.352, 8.788, 11.803], [1.895, 8.942, 5.806], [2.096, 4.923, 11.238], [9.952, 2.892, 6.77], [6.951, 3.549, 5.272], [3.434, 4.455, 7.18], [9.718, 8.455, 5.654], [8.378, 7.651, 6.19], [4.705, 3.736, 10.004], [1.895, 3.914, 9.957], [3.227, 8.516, 6.661], [9.346, 7.952, 12.725], [9.71, 2.667, 13.241], [4.216, 8.927, 12.86], [3.613, 6.975, 6.334], [8.395, 0.73, 15.051], [6.178, 5.774, 10.607], [6.135, 9.835, 6.263], [8.716, 6.039, 10.177], [0.512, 7.299, 9.099], [7.702, 4.743, 12.552], [0.296, 9.447, 7.861], [5.799, 5.492, 6.638], [7.518, 0.549, 13.645], [1.558, 9.709, 10.214], [1.608, 0.177, 21.198], [5.443, 8.932, 20.719], [1.57, 8.969, 17.121], [0.239, 0.181, 22.671], [9.573, 7.373, 18.16], [9.445, 1.927, 22.299], [1.607, 7.178, 21.197], [9.445, 8.926, 22.301], [5.594, 4.223, 14.06], [6.33, 9.958, 14.051], [4.137, 7.264, 18.93], [3.916, 5.504, 17.163], [5.488, 7.18, 22.677], [4.86, 5.704, 15.275], [8.3, 0.177, 22.727], [0.09, 5.622, 18.553], [2.72, 1.927, 20.915], [2.837, 7.306, 17.39], [8.959, 4.762, 18.007], [3.134, 6.917, 15.298], [0.24, 7.18, 22.672], [8.299, 3.678, 22.726], [4.192, 8.926, 22.302], [6.856, 7.178, 21.203], [1.364, 5.652, 16.973], [0.192, 5.433, 20.714], [2.935, 0.074, 16.841], [7.968, 1.928, 20.915], [0.393, 5.681, 14.03], [1.093, 3.638, 18.812], [7.579, 3.747, 17.14], [1.607, 3.678, 21.198], [5.455, 8.915, 18.592], [8.299, 7.177, 22.728], [5.488, 0.179, 22.676], [7.968, 5.428, 20.914], [1.468, 7.204, 19.091], [5.105, 1.933, 18.557], [7.97, 8.927, 20.915], [5.488, 3.679, 22.678], [4.192, 5.427, 22.304], [4.23, 8.792, 16.92], [0.685, 3.31, 15.344], [4.193, 1.926, 22.304], [7.789, 0.355, 17.21], [6.606, 7.12, 19.055], [0.193, 8.932, 20.715], [5.442, 5.432, 20.72], [4.145, 0.139, 18.591], [0.239, 3.679, 22.67], [3.047, 3.678, 22.726], [9.151, 2.208, 17.106], [1.503, 1.616, 17.094], [0.169, 1.751, 18.535], [6.541, 3.731, 18.987], [6.857, 0.176, 21.204], [6.688, 0.232, 19.038], [6.337, 5.375, 16.764], [3.147, 4.287, 15.172], [3.048, 0.177, 22.726], [5.254, 5.484, 18.661], [0.192, 1.932, 20.713], [2.721, 8.928, 20.911], [9.433, 10.461, 18.27], [9.444, 5.427, 22.3], [6.856, 3.678, 21.203], [5.441, 1.933, 20.72], [2.594, 3.454, 17.044], [1.325, 0.184, 19.158], [3.047, 7.177, 22.725], [0.227, 8.915, 18.624], [2.72, 5.428, 20.913], [3.004, 10.14, 14.924], [7.823, 7.214, 17.634], [0.585, 3.81, 13.509], [8.668, 2.351, 11.471], [9.522, 2.423, 15.115], [6.529, 1.936, 17.066], [2.189, 0.145, 12.569], [0.435, 7.105, 12.761], [5.71, 7.393, 14.406], [3.731, 3.412, 13.571], [5.655, 8.902, 15.687], [3.916, 1.946, 16.753], [6.909, 9.072, 17.05], [1.798, 5.654, 15.141], [7.971, 3.683, 15.081], [1.694, 8.226, 13.414]]}, "structure_after_r2SCAN": {"cell_angstrom": [10.5, 10.5, 28.0], "elements": "O O Si Si O O O O O Si O O O Si Si Si O O Si O Si O O Si O Si O Si O O O O O O O Si Si O Si O Si Si Si O O O Si Si O Si O O O O Si O O Si O O O O O O Si O O O O O Si O Hf O O O O Hf Hf Hf O O O O O Hf O Hf O Hf O O O O Hf Hf O O Hf O O O Hf Hf Hf O O O O Hf O O Hf O O Hf Hf O O O O O O O O Hf O Hf O O O O Hf O O O Hf Hf O Hf O O Hf O O Li Ga Li Ga O O Ga O Li Li O O Ga O O", "tags": "0101110001010011111010110011101101100000001000010100000110111011010100112212122211112121211122221212111212221122211211221221111211121221222112121111111111111111", "positions_angstrom": [[4.548, 9.423, 6.313], [9.983, 3.545, 9.287], [1.286, 8.733, 8.922], [0.835, 2.759, 9.641], [7.127, 2.146, 13.123], [3.453, 1.338, 10.68], [8.358, 1.677, 8.484], [8.595, 7.397, 7.777], [8.01, 4.345, 7.589], [4.754, 5.401, 10.033], [7.079, 8.586, 5.824], [0.862, 1.739, 10.916], [4.397, 6.359, 8.7], [4.321, 5.8, 7.204], [5.837, 8.681, 13.125], [2.851, 9.455, 13.403], [8.889, 8.677, 10.153], [4.159, 3.73, 18.53], [7.64, 5.021, 10.804], [0.946, 1.65, 8.466], [9.305, 7.325, 9.267], [2.76, 8.645, 8.235], [5.9, 1.332, 9.718], [7.246, 3.765, 13.547], [8.089, 6.135, 5.598], [7.242, 4.876, 6.244], [6.873, 8.423, 11.919], [4.494, 2.162, 9.731], [8.413, 10.476, 12.238], [6.336, 0.711, 5.342], [3.551, 5.75, 11.066], [0.927, 5.983, 11.38], [6.229, 2.314, 7.381], [7.684, 3.547, 10.292], [2.246, 3.996, 12.502], [0.662, 1.818, 6.855], [0.393, 9.435, 6.248], [3.767, 2.085, 8.316], [6.037, 2.273, 5.783], [2.039, 2.406, 6.279], [8.977, 3.139, 8.053], [6.831, 1.205, 8.382], [2.027, 0.58, 11.008], [0.237, 0.528, 5.949], [6.647, 10.227, 7.761], [4.456, 2.57, 5.643], [3.451, 2.866, 6.898], [8.448, 8.873, 11.714], [1.895, 8.942, 5.806], [2.133, 4.962, 11.174], [9.952, 2.892, 6.77], [6.951, 3.549, 5.272], [3.434, 4.455, 7.18], [9.718, 8.455, 5.654], [8.378, 7.651, 6.19], [4.721, 3.75, 10.004], [1.911, 3.948, 9.903], [3.227, 8.516, 6.661], [9.429, 8.048, 12.664], [9.821, 2.772, 13.122], [4.306, 9.002, 12.74], [3.613, 6.975, 6.334], [8.541, 0.802, 14.919], [6.198, 5.804, 10.601], [6.135, 9.835, 6.263], [8.737, 6.084, 10.15], [0.512, 7.299, 9.099], [7.834, 4.833, 12.48], [0.296, 9.447, 7.861], [5.799, 5.492, 6.638], [7.641, 0.632, 13.526], [1.556, 9.72, 10.207], [1.86, 0.305, 21.029], [5.694, 9.06, 20.55], [1.796, 9.084, 16.976], [0.491, 0.309, 22.502], [9.819, 7.478, 17.985], [9.697, 2.055, 22.129], [1.859, 7.305, 21.028], [9.697, 9.054, 22.132], [5.738, 4.286, 13.952], [6.436, 10.061, 13.918], [4.387, 7.385, 18.779], [4.155, 5.637, 17.012], [5.74, 7.308, 22.508], [5.068, 5.807, 15.128], [8.551, 0.305, 22.557], [0.328, 5.738, 18.384], [2.972, 2.055, 20.745], [3.075, 7.431, 17.238], [9.214, 4.827, 17.892], [3.357, 7.042, 15.155], [0.492, 7.308, 22.502], [8.551, 3.806, 22.556], [4.444, 9.054, 22.133], [7.108, 7.306, 21.034], [1.597, 5.77, 16.816], [0.444, 5.561, 20.545], [3.15, 0.193, 16.714], [8.22, 2.056, 20.746], [0.508, 5.79, 13.98], [1.345, 3.75, 18.645], [7.808, 3.869, 17.0], [1.859, 3.806, 21.028], [5.7, 9.038, 18.425], [8.551, 7.304, 22.559], [5.74, 0.307, 22.506], [8.22, 5.556, 20.745], [1.715, 7.325, 18.933], [5.321, 2.071, 18.393], [8.222, 9.055, 20.746], [5.74, 3.807, 22.508], [4.444, 5.555, 22.134], [4.463, 8.918, 16.778], [0.821, 3.389, 15.237], [4.444, 2.054, 22.135], [8.011, 0.476, 17.067], [6.869, 7.251, 18.888], [0.445, 9.06, 20.545], [5.694, 5.56, 20.551], [4.395, 0.265, 18.443], [0.491, 3.807, 22.5], [3.299, 3.806, 22.556], [9.346, 2.3, 16.976], [1.712, 1.724, 16.927], [0.401, 1.864, 18.365], [6.777, 3.854, 18.838], [7.109, 0.304, 21.034], [6.938, 0.351, 18.885], [6.576, 5.493, 16.606], [3.315, 4.424, 15.028], [3.299, 0.305, 22.557], [5.505, 5.616, 18.491], [0.444, 2.06, 20.543], [2.973, 9.056, 20.742], [9.682, 10.566, 18.089], [9.696, 5.555, 22.13], [7.108, 3.806, 21.034], [5.693, 2.061, 20.55], [2.79, 3.572, 16.877], [1.575, 0.304, 18.988], [3.298, 7.305, 22.555], [0.457, 9.027, 18.456], [2.972, 5.556, 20.744], [3.165, 10.203, 14.819], [8.059, 7.374, 17.419], [0.67, 3.938, 13.438], [8.772, 2.419, 11.348], [9.687, 2.475, 14.977], [6.742, 2.061, 16.922], [2.195, 0.163, 12.541], [0.506, 7.187, 12.68], [5.877, 7.503, 14.273], [3.86, 3.508, 13.439], [5.887, 9.006, 15.541], [4.123, 2.07, 16.595], [7.144, 9.193, 16.887], [1.999, 5.823, 14.97], [8.128, 3.753, 14.96], [1.81, 8.238, 13.379]]}, "run_times": ["melt and quench of 2 cells with the learned potential PET-MAD, 64 runs (160 atoms): 3,092 to 6,317 s each on 4 vCPUs (AMD EPYC, Intel Xeon).", "r²SCAN relaxation, 128 runs (160 atoms): 94 to 675 s each on 16 vCPUs (AMD EPYC, Intel Xeon).", "HSE06 single point, 4 runs (160 atoms): 408 to 799 s each on 16 vCPUs (AMD EPYC, Intel Xeon)."]}